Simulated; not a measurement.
{"formula": "Y6RuBi2", "space_group": "P-62m", "property": "relaxed structure and formation energy", "method": {"name": "r²SCAN+rVV10", "program": "our DFT code", "known_error": "On compounds with a large volume per atom in our tests, it missed measured formation enthalpies by 0.06 eV per atom and volumes by 1.7% on average. Its competing phases and elements may have used any of our builds. Put on one zero, their energies agreed within 0.13 meV per atom in nine of ten, but about one magnetic run in fifty ended in another state."}, "notes": ["A learned potential took the relaxation's first steps, and DFT finished it. No distortion of lower symmetry was looked for, except any that an order of spins or orbitals brings, so the crystal may be unstable against one.", "The values with spin–orbit coupling rest on a further run, with no atom moved and the spins started along c. All the others leave it out. In our tests on six compounds, our DFT code and VASP differed by 0.01 eV per atom on average in the coupling's effect on the formation energy.", "The hull is built from a list of measured and predicted phases of these elements, in the same method. Most of those were relaxed by a learned potential and then loosely by DFT, which in a few left the potential's cell as it was.", "In our tests the cohesive energies of 22 transition metals missed by 0.4 eV per atom on average, and a compound carries its elements' errors in proportion.", "Without spin–orbit coupling, which lowers free atoms of Tl, Pb, Bi and Po, the cohesive energy is too high.", "The states at the Fermi level are averaged over about 0.1 eV.", "A label such as Y1 counts that element's sites, in the structure's order.", "The formation energy is relative to hcp Y (ferromagnetic in r²SCAN+rVV10, unlike the real metal; the moments lower that metal by about 40 meV per Y atom), hcp Ru and rhombohedral Bi.", "Our list of phases has no other structure of this formula, so none was compared."], "caution": "Some of these results are doubtful; see the notes after them.", "structure": {"cell": {"a": 8.338, "c": 4.179}, "sites": [["Y", "3f", 0.3968, 0, 0], ["Y", "3g", 0.7644, 0, 0.5], ["Ru", "1a", 0, 0, 0], ["Bi", "2d", "1/3", "2/3", 0.5]], "relaxed_in": "r²SCAN+rVV10", "before_relaxation": {"source": "a calculated one from the Open Quantum Materials Database", "space_group": "P-62m", "cell": {"a": 8.363, "c": 4.203}, "sites": [["Y", "3f", 0.3936, 0, 0], ["Y", "3g", 0.7656, 0, 0.5], ["Ru", "1a", 0, 0, 0], ["Bi", "2d", "1/3", "2/3", 0.5]]}}, "values": {"formation_energy_eV_per_atom": -0.655, "energy_above_hull_meV_per_atom": 7, "cohesive_energy_eV_per_atom": 4.86, "band_gap_eV": 0.0, "states_at_fermi_level_per_eV_per_atom": 0.6, "unenhanced_sommerfeld_coefficient_mJ_per_K2_per_mol_of_atoms": 1.41, "density_g_per_cm3": 6.94, "volume_Å3_per_atom": 27.96, "magnetic_order": "ferromagnetic", "kind_of_order_is_decided_in_this_method": true, "net_moment_μB_per_formula_unit": 2.81, "formation_energy_with_spin_orbit_eV_per_atom": -0.638, "band_gap_with_spin_orbit_eV": 0.0, "states_at_fermi_level_with_spin_orbit_per_eV_per_atom": 0.58, "dimensions_of_bonding": 3, "is_polar": false, "nearest_neighbours_Å": {"Y–Ru": 2.87, "Y–Bi": 3.26}, "neighbours": {"Y1": "4 Bi at 3.30 Å, 1 Ru at 3.31 Å and 6 Y (4 at 3.56 and 2 at 3.71 Å)", "Y2": "2 Ru at 2.87 Å (94° apart), 2 Bi at 3.26 Å and 8 Y (2 at 3.40, 4 at 3.56 and 2 at 3.71 Å)", "Ru": "9 Y (6 at 2.87 and 3 at 3.31 Å)", "Bi": "9 Y (3 at 3.26 and 6 at 3.30 Å)"}, "lowest_mixture_of_other_formulas": [{"formula": "Y5RuBi2", "space_group": "Pnma", "share_of_atoms": 0.889, "formation_energy_eV_per_atom": -0.745, "structure_is_by_analogy": true}, {"formula": "Y", "share_of_atoms": 0.111}], "energy_above_that_mixture_meV_per_atom": 7}, "notes_on_the_results": {"notes": ["The relaxed crystal is itself among the listed phases, one from OQMD.", "DFT often gives a metal weak moments that the real one lacks, so this one's may not be real."]}, "run_times": {"relaxation_and_ground_state": ["The learned potential PET-MAD, first guess at the structure, which DFT may not use (9 atoms): 15 s on 4 vCPUs (AMD EPYC).", "Our DFT code, r²SCAN+rVV10 single point, 6 runs (9 atoms): from 15 s (250 k-points, light settings) to 51 s (300 k-points, spin-polarised, light settings) on 4 vCPUs (AMD EPYC), summing to 3.5 min.", "Our DFT code, r²SCAN+rVV10 single point, 7 runs (spin-polarised): from 18 s (9 atoms, 360 k-points, light settings) to 2.1 min (18 atoms, 180 k-points, light settings) on 16 vCPUs (AMD EPYC), summing to 6.0 min.", "Our DFT code, r²SCAN+rVV10 relaxation, 2 runs (9 atoms, 225 k-points): 11 s (4 steps) and 26 s (spin-polarised, 5 steps) on 16 vCPUs (AMD EPYC).", "Our DFT code, r²SCAN+rVV10 single point with band energies (9 atoms, 432 k-points, bands at 98 k-points, spin-polarised): 34 s on 16 vCPUs (AMD EPYC).", "Our DFT code, r²SCAN+rVV10 single point with density of states (9 atoms, 112 k-points, 896-point k-mesh for the density of states, spin-polarised): 23 s on 16 vCPUs (AMD EPYC).", "Our DFT code, r²SCAN+rVV10+SOC single point with density of states (9 atoms, 112 k-points, 896-point k-mesh for the density of states): 51 s on 16 vCPUs (AMD EPYC).", "Together these used 2.5 vCPU-hours."]}}